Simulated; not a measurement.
{"formula": "Tl2S", "space_group": "R3", "property": "electric field gradients and quadrupole couplings", "method": {"name": "r²SCAN+rVV10", "program": "dft", "known_error": "In our tests on 74 crystals, 83 quadrupole couplings of various elements lay typically 10% from the measured ones, and within 25% four times in five, though small ones can be far off."}, "notes": ["The gradients are for atoms at rest. Vzz is the tensor's principal value of largest size. A coupling is the size of eQVzz/h, for the isotope's tabulated quadrupole moment Q (Stone, IAEA, INDC(NDS)-0833, 2021). A site's number counts its element's sites in the structure's order.", "Spin–orbit coupling is left out, which can move the gradients at and beside Tl. In our tests it moved some heavy elements' by next to nothing, and Bi's in Bi₂Se₃ by over half.", "The remaining notes are on the crystal's structure and ground state.", "Without spin–orbit coupling, a narrow gap in r²SCAN+rVV10 of a compound of Sb, Te, Hg or Tl can be too wide as well as too narrow.", "With spin–orbit coupling a gap in r²SCAN+rVV10 is usually too narrow, so it needn't be nearer the real one than the gap without."], "caution": "Some of these results are doubtful; see the notes after them.", "values": {"sites": {"Tl1": {"Vzz_1e21_V_per_m2": -13.6, "asymmetry": 0.48}, "Tl2": {"Vzz_1e21_V_per_m2": -10.4, "asymmetry": 0.86}, "Tl3": {"Vzz_1e21_V_per_m2": 12.4, "asymmetry": 0.68}, "Tl4": {"Vzz_1e21_V_per_m2": 11.2, "asymmetry": 0.83}, "Tl5": {"Vzz_1e21_V_per_m2": -13.1, "asymmetry": 0.63}, "Tl6": {"Vzz_1e21_V_per_m2": -12.7, "asymmetry": 0.68}, "S1": {"Vzz_1e21_V_per_m2": -1.61, "asymmetry": 0.0, "Vzz_axis": "along c", "isotope": "33S", "quadrupole_coupling_size_MHz": 2.71, "highest_NQR_line_MHz": 1.35}, "S2": {"Vzz_1e21_V_per_m2": -1.59, "asymmetry": 0.0, "Vzz_axis": "along c", "isotope": "33S", "quadrupole_coupling_size_MHz": 2.66, "highest_NQR_line_MHz": 1.33}, "S3": {"Vzz_1e21_V_per_m2": -1.29, "asymmetry": 0.0, "Vzz_axis": "along c", "isotope": "33S", "quadrupole_coupling_size_MHz": 2.16, "highest_NQR_line_MHz": 1.08}, "S4": {"Vzz_1e21_V_per_m2": -2.2, "asymmetry": 0.34, "Vzz_axis": "at 72° to its shortest bond (to Tl)", "isotope": "33S", "quadrupole_coupling_size_MHz": 3.7, "highest_NQR_line_MHz": 1.88}, "S5": {"Vzz_1e21_V_per_m2": -1.74, "asymmetry": 0.32, "Vzz_axis": "at 68° to its shortest bond (to Tl)", "isotope": "33S", "quadrupole_coupling_size_MHz": 2.92, "highest_NQR_line_MHz": 1.48}}}, "structure": {"cell": {"a": 12.185, "c": 18.175}, "sites": [["Tl", "9b", 0.0758, 0.8754, 0], ["Tl", "9b", 0.0918, 0.5611, 0.9788], ["Tl", "9b", 0.0926, 0.5666, 0.3093], ["Tl", "9b", 0.197, 0.4231, 0.8488], ["Tl", "9b", 0.202, 0.0775, 0.8268], ["Tl", "9b", 0.2041, 0.0809, 0.4933], ["S", "3a", 0, 0, 0.1147], ["S", "3a", 0, 0, 0.3818], ["S", "3a", 0, 0, 0.7142], ["S", "9b", 0.0021, 0.6601, 0.1021], ["S", "9b", 0.0074, 0.3413, 0.7239]], "relaxed_in": "r²SCAN+rVV10", "starting_structure": "a measured one from the Crystallography Open Database"}, "ground_state": {"method": "r²SCAN+rVV10", "program": "dft", "energy_above_hull_meV_per_atom": 0, "magnetic_order": "none"}, "notes_on_the_results": {"notes": ["By Löwdin's projections, S1's p orbital along the axis of Vzz holds 1.55 electrons, and the two across it 1.52 each on average; S4's p orbital along the axis of Vzz holds 1.56 electrons, and the two across it 1.52 each on average; S5's p orbital along the axis of Vzz holds 1.56 electrons, and the two across it 1.52 each on average. These counts move charge from anions to cations, so they compare only between sites with like neighbours, and to about 0.03 electron. In our tests an imbalance of under 0.2 electron followed the gradient poorly.", "We haven't compared a gradient at Tl1, Tl2, Tl3, Tl4, Tl5 and Tl6 with measurement, so the known error doesn't cover it.", "Where the asymmetry is near 1, Vzz's sign and axis say little.", "The remaining notes are on the crystal's structure and ground state.", "The ground state's band edges weren't searched for again with spin–orbit coupling, so its gap with that may be too wide."]}, "run_times": {"this_property": ["r²SCAN+rVV10 single point with electric field gradients (27 atoms, 50 k-points): 18 s on 16 vCPUs (AMD EPYC).", "r²SCAN+rVV10 single point (27 atoms, 50 k-points): 26 s on 16 vCPUs (AMD EPYC).", "Together these used 12 vCPU-minutes."]}}